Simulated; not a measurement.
{"formula": "TbIr3B2", "space_group": "P6/mmm", "property": "Seebeck coefficient against doping and temperature", "of": {"carriers": "holes"}, "method": {"name": "Boltzmann equation at a constant relaxation time, on HSE06's bands without spin–orbit coupling, as our own script fitted them to its levels and r²SCAN's", "program": "Our DFT code and BoltzTraP2 26.3.1", "known_error": "In our tests on five undoped semimetals at 300 K, it had the wrong sign in two, and missed the measured coefficients by 8 to 79 μV/K, while it gave another, Fe₂VAl, a false gap of about 1 eV. In later tests with our DFT code on ScAs and WSi₂, whose bands overlap by over 1 eV, it had the right signs, and missed their small coefficients by up to 7 μV/K. Our only test on a doped crystal whose bands overlap by over 0.1 eV in r²SCAN was Cu₃SbSe₄, which is really a semiconductor, and there it missed measured coefficients by up to 370 μV/K. Those tests were with spin–orbit coupling."}, "notes": ["Each mass is that of one parabolic band with as many holes and the same conductivity or Seebeck coefficient. Those are of the holes alone, and count the undoped crystal's own among them.", "The values without an axis are for grains of all orientations side by side.", "While one sign of carrier conducts, the coefficient depends on how the relaxation time changes with energy, and not on its length. The second set of values has scattering in proportion to the density of states, which in doped crystals missed measurements by more, nearly always falling short, and sometimes had the wrong sign. Among undoped semimetals it had the measured sign in CoSi, NbP, NbAs, TaAs and ScAs, but on r²SCAN's bands not in Fe₂VAl.", "Doping only moves the Fermi level in the static crystal's bands, which is crude at 10²¹ per cm³. Phonon drag and polarons are left out, and whether the crystal can be so doped or so heated isn't calculated.", "The remaining notes are on the crystal's structure and ground state.", "Tb is calculated as trivalent, with its 4f electrons held in the core, so their moment and levels are left out. Its PAW file is pslibrary's, regenerated with an added f projector that was set by agreement with VASP.", "The ground state's values with spin–orbit coupling are our DFT code's without it, plus the changes that VASP finds in r²SCAN, since our DFT code can't add it with our PAW files that hold 4f electrons in the core."], "caution": "Some of these results are doubtful; see the notes after them.", "structure": {"cell": {"a": 5.448, "c": 3.121}, "sites": [["Tb", "1a", 0, 0, 0], ["Ir", "3g", 0.5, 0, 0.5], ["B", "2c", "1/3", "2/3", 0]], "relaxed_in": "r²SCAN", "starting_structure": "a calculated one from the Materials Project"}, "values": {"net_doping_per_cm3": [1e+18, 1e+19, 1e+20, 1e+21], "seebeck_coefficient_microvolt_per_K": {"300 K": [-5, -5, -5, -4], "600 K": [-10, -10, -10, -9], "900 K": [-14, -14, -14, -13]}, "seebeck_coefficient_with_scattering_by_density_of_states_microvolt_per_K": {"300 K": [-7, -7, -7, -9], "600 K": [-12, -12, -13, -13], "900 K": [-15, -15, -16, -16]}, "seebeck_coefficient_by_axis_microvolt_per_K": {"a": {"300 K": [-4, -4, -5, -8], "600 K": [-8, -8, -9, -15], "900 K": [-12, -12, -13, -19]}, "c": {"300 K": [-6, -6, -5, 0], "600 K": [-11, -11, -11, -4], "900 K": [-16, -16, -15, -8]}}, "conductivity_over_relaxation_time_1e18_per_ohm_m_s": {"300 K": [370, 370, 370, 360], "600 K": [370, 370, 370, 360], "900 K": [380, 380, 370, 360]}, "conductivity_over_relaxation_time_by_axis_1e18_per_ohm_m_s": {"a": {"300 K": [270, 270, 270, 260], "600 K": [270, 270, 260, 250], "900 K": [260, 260, 260, 250]}, "c": {"300 K": [570, 570, 570, 550], "600 K": [590, 590, 580, 570], "900 K": [610, 610, 610, 590]}}, "undoped_seebeck_coefficient_microvolt_per_K": {"300 K": -5, "600 K": -10, "900 K": -14}, "undoped_seebeck_coefficient_with_scattering_by_density_of_states_microvolt_per_K": {"300 K": -7, "600 K": -12, "900 K": -15}, "undoped_seebeck_coefficient_by_axis_microvolt_per_K": {"a": {"300 K": -4, "600 K": -8, "900 K": -12}, "c": {"300 K": -6, "600 K": -11, "900 K": -16}}, "undoped_conductivity_over_relaxation_time_1e18_per_ohm_m_s": {"300 K": 370, "600 K": 370, "900 K": 380}, "undoped_conductivity_over_relaxation_time_by_axis_1e18_per_ohm_m_s": {"a": {"300 K": 270, "600 K": 270, "900 K": 260}, "c": {"300 K": 570, "600 K": 590, "900 K": 610}}, "undoped_carriers_of_each_sign_per_cm3": {"300 K": 2.1e+21, "600 K": 2.1e+21, "900 K": 2.2e+21}, "fermi_level_below_the_valence_band_top_eV": {"300 K": [0.76, 0.76, 0.77, 0.83], "600 K": [0.76, 0.76, 0.77, 0.82], "900 K": [0.76, 0.76, 0.77, 0.82]}, "conductivity_mass_in_electron_masses": {"300 K": [0.29, 0.29, 0.29, 0.33], "600 K": [0.3, 0.3, 0.3, 0.34], "900 K": [0.32, 0.32, 0.32, 0.36]}, "seebeck_mass_in_electron_masses": {"300 K": [0.61, 0.61, 0.61, 0.57], "600 K": [0.59, 0.59, 0.59, 0.56], "900 K": [0.6, 0.6, 0.6, 0.58]}, "overlap_of_these_bands_eV": 1.6}, "ground_state": {"method": "r²SCAN", "program": "our DFT code", "energy_above_hull_meV_per_atom": 8, "magnetic_order_without_4f_moments": "none"}, "notes_on_the_results": {"notes": ["The bands are r²SCAN's, corrected by a fit to HSE06's own levels at 104 k-points. Near the edges the fit misses a point that is left out of it by about 26 meV, on average.", "The bands have an overlap of 1.60 eV, against an overlap of 1.52 eV in r²SCAN. A narrow gap or an overlap can change much with the method, and these results with it. The 4f electrons of Tb are held in the core. That leaves out their moments, which would scatter the carriers, and their levels, which may lie in the gap and trap them.", "Within 0.3 eV of their top, the valence bands have maxima at a point near k = (0.49, 0.01, 0.33) (6 valleys). Here k is in the reciprocal axes of the conventional cell. Valleys with a barrier of under 15 meV between them count as one.", "These bands leave out spin–orbit coupling, which our DFT code can't give with the PAW files that we made to hold 4f in the core. It would change the coefficient wherever it splits or moves a band's edge. In VASP's r²SCAN, the bands have an overlap of 1.42 eV with it, and an overlap of 1.34 eV without.", "BoltzTraP2 interpolated the bands from 797 k-points that symmetry leaves distinct, and misses further points in and around the overlap by about 10 meV.", "If the real crystal has a gap, even HSE06 may leave it too narrow or closed, since the structure was relaxed without one, which can move the bonds that set it.", "The undoped crystal's own electrons and holes change the coefficient by 10 μV/K or more up to 10²¹ per cm³ at 300 K, up to 10²¹ at 600 K and up to 10²¹ at 900 K, and the second set's often at heavier doping and lower temperature too. Those values, of which some even have their sign reversed, hang on the overlap, and on giving electrons and holes the same relaxation time.", "The undoped values hang on the overlap, and the coefficient above all on the assumption that electrons and holes have the same relaxation time.", "No doping that was calculated gives the coefficient the carriers' own sign, so they have no power factor."]}, "run_times": {"this_property": ["Our DFT code, r²SCAN single point with band energies, 8 runs (6 atoms, 832 k-points): from 7 s (bands at 16 k-points) to 16 s (bands at 250 k-points) on 4 vCPUs (AMD EPYC), summing to 91 s.", "Gaussian-process model of a hybrid's correction to the bands, 5 runs: 2 s each on 4 vCPUs (Intel Xeon), summing to 10 s.", "Our DFT code, HSE06 single point with band energies, 4 runs (6 atoms, 112 k-points, light settings): from 77 s (bands at 20 k-points) to 2.2 min (bands at 28 k-points) on 16 vCPUs (AMD EPYC), summing to 7.0 min.", "BoltzTraP2, band interpolation and Boltzmann transport (6 atoms, 11 bands, 797 irreducible k-points): 57 s on 4 vCPUs (Intel Xeon).", "BoltzTraP2, band interpolation and search for valleys (6 atoms, 11 bands, 797 irreducible k-points): 39 s on 4 vCPUs (Intel Xeon).", "Together these used 2.1 vCPU-hours."]}}